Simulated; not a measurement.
{"film": "amorphous In–Ga–Zn oxide (In:Ga:Zn = 10:1:1)", "defect": "one added H", "method": "Plane-wave PAW DFT in VASP 6.6.1, with the potentials In_d, Ga_d_GW, Zn, O and H, at 450 eV, in a periodic amorphous cell of about 72 metal atoms, made self-consistent at the one k-point (¼, ¼, ¼). Each run begins with a rough one in PBEsol, which in a charged cell gives a BRMIX warning, as it starts from neutral atoms. Every run is a single point at a structure that r²SCAN relaxed in our DFT code, in a cell that a learned potential had quenched. A defect's structure is a minimum from a search about one site. It needn't be the lowest there, nor its charge the stable one. The cell has one defect for about 100 O, and a uniform background cancels any charge. Its O are matched to the perfect film's by the least movement, which also names any vacant site, and a distance from the defect is from the nearest of that site and its H. r²SCAN and LAK are meta-GGAs, and HSE06 is a screened hybrid. A quadrupole coupling, as NMR sees it, is C_Q = eQV_zz/h, where V_zz is the largest principal value in size of the electric field gradient at the nucleus, with the atoms at rest and no spin. η is that tensor's asymmetry, from 0 to 1, and near 1 the sign of C_Q means little. Q is 2.85783 for ²H, −25.58 for ¹⁷O, 772 for ¹¹⁵In, 107 for ⁷¹Ga and 122 for ⁶⁷Zn, in mb (Pyykkö, Mol. Phys. 116, 1328, 2018), the last good to 8%. The cores are frozen, so their polarisation is left out. The atoms described are any H, any hydroxyl's O, the nearest metal to any H on metal and, where electrons are trapped, the nearby metal or pair of metals whose spheres gain most s electrons in r²SCAN. Beside an H, those must also match the metals that hold the electrons in our DFT code. If that leaves no O or no metal, the most changed one is added, which is that within 4 Å whose 1s level the defect moves most, up or down. In, Ga and Zn count as bonded to O within 2.65, 2.35 and 2.5 Å, and to H within 2.45, 2.2 and 2.25, and H to O within 1.3. Sites with no such form, which can be most of them, give no value. Two sites that lead to one form count once, and a quantity is over those that have it in all its methods.", "film's_making": "The film is modelled by 7 cubic, periodic and stoichiometric cells of 177 atoms, with no surface and no hydrogen of their own. A learned potential cooled each from a melt, at 30 K/ps from 1,900 to 700 K, at no pressure. Most compositions were cooled more slowly, but those like this one then tend to crystallise. 1 more of this film's cells was dropped for beginning to crystallise. r²SCAN relaxed the cells to zero pressure, though a cube keeps a shear stress of about 1 GPa, and aged them: it put a vacancy (neutral, and +2) or a proton at each O, or a hydride beside each metal atom, relaxed, undid that and relaxed again, and kept any form that was over 0.04 eV lower with no O–O or metal–metal bond. A wider search can still find lower ones. A sputtered or ALD film isn't made so, and its structure may differ.", "known_errors": "Against PySCF's r²SCAN with all electrons in 11 small molecules, the gradients at In, Ga and Zn were on average 10 to 12% too small with the usual potentials, and 2 to 4% with semicore ones, which free the next s and p shells. With either they were about 4% too small at O, and 3% too large at H. In four cells of amorphous InGaZnO₄, semicore potentials raised In's by 10%, Ga's by 9% and Zn's by 4%. No value here is corrected for that. In five defects' cells with the usual potentials, a cutoff of 600 eV or four k-points moved an element's in r²SCAN by under 1% on average. No larger cell was tried, and no second code has repeated a film.", "lab_check": "Against seven measured couplings of Zn, Ga and O in crystalline oxides and hydroxides, r²SCAN's median miss was 20%, which misses our bar of 15%, LAK's 20% and HSE06's 18%. r²SCAN's were 20 to 26% too small at three Ga, 43% at the one Zn, and up to 17% too large at three O. With semicore potentials, which we tried afterwards, its median miss was 18%. We found none at In or H, or in a film.", "summary_of": "Quadrupole couplings", "density_g/cm³": 6.57, "cells": 7, "the size of ²H's C_Q at a hydroxyl's H at charge +1, in MHz": {"values": 28, "how_many_of_those_are_of_a_form_that": {"leaves a lasting rearrangement of the film": 11, "relaxes to another structure in HSE06": 3, "lies over another that a wider search found at its site": 4}, "mean": {"r²SCAN": 0.238, "LAK": 0.236, "HSE06": 0.239}, "standard_deviation": {"r²SCAN": 0.05, "LAK": 0.052, "HSE06": 0.051}, "least": {"r²SCAN": 0.113, "LAK": 0.107, "HSE06": 0.112}, "most": {"r²SCAN": 0.3, "LAK": 0.301, "HSE06": 0.301}, "mean_by_the_atom's_neighbours,_or_for_a_hydroxyl's_H_by_its_O's": {"In2 (6 values)": {"r²SCAN": 0.265, "LAK": 0.264, "HSE06": 0.266}, "In2Zn (7 values)": {"r²SCAN": 0.234, "LAK": 0.233, "HSE06": 0.235}, "In3 (13 values)": {"r²SCAN": 0.233, "LAK": 0.232, "HSE06": 0.234}}}, "the size of ²H's C_Q at a hydroxyl's H at charge −1 (with two electrons trapped on metals), in MHz": {"values": 30, "how_many_of_those_are_of_a_form_that": {"is shallow in r²SCAN, and may ionise in a larger cell": 23, "is of a sort that in HSE06 is almost never as stable as charge +1, except in Ga-rich films with no In": 30, "leaves a lasting rearrangement of the film": 18, "relaxes to another structure in HSE06": 2, "lies over another that a wider search found at its site": 5}, "mean": {"r²SCAN": 0.244, "LAK": 0.243, "HSE06": 0.245}, "standard_deviation": {"r²SCAN": 0.035, "LAK": 0.036, "HSE06": 0.036}, "least": {"r²SCAN": 0.155, "LAK": 0.151, "HSE06": 0.155}, "most": {"r²SCAN": 0.291, "LAK": 0.292, "HSE06": 0.293}, "mean_by_the_atom's_neighbours,_or_for_a_hydroxyl's_H_by_its_O's": {"In2 (7 values)": {"r²SCAN": 0.226, "LAK": 0.224, "HSE06": 0.227}, "In2Ga (3 values)": {"r²SCAN": 0.231, "LAK": 0.23, "HSE06": 0.232}, "In2Zn (8 values)": {"r²SCAN": 0.248, "LAK": 0.247, "HSE06": 0.249}, "In3 (10 values)": {"r²SCAN": 0.251, "LAK": 0.25, "HSE06": 0.253}}}, "the size of ²H's C_Q at an H on metal at charge −1, in MHz": {"values": 28, "how_many_of_those_are_of_a_form_that": {"is of a sort that usually isn't the lowest at this charge": 28, "leaves a lasting rearrangement of the film": 7, "relaxes to another structure in HSE06": 4, "lies over another that a wider search found at its site": 1}, "mean": {"r²SCAN": 0.05, "LAK": 0.052, "HSE06": 0.051}, "standard_deviation": {"r²SCAN": 0.017, "LAK": 0.018, "HSE06": 0.018}, "least": {"r²SCAN": 0.02, "LAK": 0.021, "HSE06": 0.022}, "most": {"r²SCAN": 0.095, "LAK": 0.099, "HSE06": 0.098}, "mean_by_the_atom's_neighbours,_or_for_a_hydroxyl's_H_by_its_O's": {"In (5 values)": {"r²SCAN": 0.051, "LAK": 0.054, "HSE06": 0.052}, "In2 (16 values)": {"r²SCAN": 0.051, "LAK": 0.053, "HSE06": 0.052}, "InZn (3 values)": {"r²SCAN": 0.05, "LAK": 0.052, "HSE06": 0.051}}}, "the size of ¹¹⁵In's C_Q at a metal with a share of the trapped electrons at charge −1 (with two electrons trapped on metals), in MHz": {"values": 43, "how_many_of_those_are_of_a_form_that": {"is shallow in r²SCAN, and may ionise in a larger cell": 31, "is of a sort that in HSE06 is almost never as stable as charge +1, except in Ga-rich films with no In": 43, "leaves a lasting rearrangement of the film": 24, "relaxes to another structure in HSE06": 2, "lies over another that a wider search found at its site": 7}, "mean": {"r²SCAN": 236, "LAK": 246, "HSE06": 253}, "standard_deviation": {"r²SCAN": 93, "LAK": 94}, "most": {"r²SCAN": 517, "LAK": 530, "HSE06": 546}, "mean_by_the_atom's_neighbours,_or_for_a_hydroxyl's_H_by_its_O's": {"3 O (9 values)": {"r²SCAN": 265, "LAK": 272, "HSE06": 283}, "4 O (27 values)": {"r²SCAN": 238, "LAK": 248, "HSE06": 255}, "5 O (7 values)": {"r²SCAN": 190, "LAK": 203, "HSE06": 207}}}, "the size of ¹¹⁵In's C_Q at the most changed metal within 4 Å at charge +1, in MHz": {"values": 22, "how_many_of_those_are_of_a_form_that": {"leaves a lasting rearrangement of the film": 10, "relaxes to another structure in HSE06": 3, "lies over another that a wider search found at its site": 4}, "mean": {"r²SCAN": 183, "LAK": 181, "HSE06": 193}, "standard_deviation": {"r²SCAN": 67, "LAK": 66, "HSE06": 70}, "least": {"r²SCAN": 59, "LAK": 57, "HSE06": 62}, "most": {"r²SCAN": 287, "LAK": 285, "HSE06": 301}, "mean_by_the_atom's_neighbours,_or_for_a_hydroxyl's_H_by_its_O's": {"5 O (8 values)": {"r²SCAN": 203, "LAK": 201, "HSE06": 215}, "6 O (13 values)": {"r²SCAN": 168, "LAK": 166, "HSE06": 177}}}, "the size of ¹¹⁵In's C_Q at the nearest metal to an H on metal at charge −1, in MHz": {"values": 24, "how_many_of_those_are_of_a_form_that": {"is of a sort that usually isn't the lowest at this charge": 24, "leaves a lasting rearrangement of the film": 7, "relaxes to another structure in HSE06": 2, "lies over another that a wider search found at its site": 1}, "mean": {"r²SCAN": 259, "LAK": 257, "HSE06": 271}, "standard_deviation": {"r²SCAN": 60, "LAK": 59, "HSE06": 63}, "least": {"r²SCAN": 146, "LAK": 146, "HSE06": 151}, "most": {"r²SCAN": 384, "LAK": 379, "HSE06": 403}, "mean_by_the_atom's_neighbours,_or_for_a_hydroxyl's_H_by_its_O's": {"4 O and 1 H (10 values)": {"r²SCAN": 284, "LAK": 281, "HSE06": 298}, "5 O and 1 H (14 values)": {"r²SCAN": 241, "LAK": 240, "HSE06": 252}}}, "the size of ¹⁷O's C_Q at a hydroxyl's O at charge +1, in MHz": {"values": 28, "how_many_of_those_are_of_a_form_that": {"leaves a lasting rearrangement of the film": 11, "relaxes to another structure in HSE06": 3, "lies over another that a wider search found at its site": 4}, "mean": {"r²SCAN": 5.48, "LAK": 5.7, "HSE06": 5.51}, "standard_deviation": {"r²SCAN": 1.08, "LAK": 1.09, "HSE06": 1.08}, "least": {"r²SCAN": 3.38, "LAK": 3.58, "HSE06": 3.38}, "most": {"r²SCAN": 7.27, "LAK": 7.28, "HSE06": 7.5}, "mean_by_the_atom's_neighbours,_or_for_a_hydroxyl's_H_by_its_O's": {"In2 (6 values)": {"r²SCAN": 6.27, "LAK": 6.31, "HSE06": 6.37}, "In2Zn (7 values)": {"r²SCAN": 5.4, "LAK": 5.67, "HSE06": 5.42}, "In3 (13 values)": {"r²SCAN": 5.33, "LAK": 5.6, "HSE06": 5.31}}}, "the size of ¹⁷O's C_Q at a hydroxyl's O at charge −1 (with two electrons trapped on metals), in MHz": {"values": 30, "how_many_of_those_are_of_a_form_that": {"is shallow in r²SCAN, and may ionise in a larger cell": 23, "is of a sort that in HSE06 is almost never as stable as charge +1, except in Ga-rich films with no In": 30, "leaves a lasting rearrangement of the film": 18, "relaxes to another structure in HSE06": 2, "lies over another that a wider search found at its site": 5}, "mean": {"r²SCAN": 5.58, "LAK": 5.82, "HSE06": 5.59}, "standard_deviation": {"r²SCAN": 0.83, "LAK": 0.8, "HSE06": 0.84}, "least": {"r²SCAN": 3.96, "LAK": 4.21, "HSE06": 3.92}, "most": {"r²SCAN": 7.09, "LAK": 7.35, "HSE06": 7.07}, "mean_by_the_atom's_neighbours,_or_for_a_hydroxyl's_H_by_its_O's": {"In2 (7 values)": {"r²SCAN": 5.7, "LAK": 5.82, "HSE06": 5.76}, "In2Ga (3 values)": {"r²SCAN": 5.58, "LAK": 5.79, "HSE06": 5.62}, "In2Zn (8 values)": {"r²SCAN": 5.46, "LAK": 5.78, "HSE06": 5.46}, "In3 (10 values)": {"r²SCAN": 5.41, "LAK": 5.71, "HSE06": 5.36}}}, "the size of ¹⁷O's C_Q at the most changed O within 4 Å at charge −1, in MHz": {"values": 28, "how_many_of_those_are_of_a_form_that": {"is of a sort that usually isn't the lowest at this charge": 28, "leaves a lasting rearrangement of the film": 7, "relaxes to another structure in HSE06": 4, "lies over another that a wider search found at its site": 1}, "mean": {"r²SCAN": 3.4, "LAK": 3.17, "HSE06": 3.57}, "standard_deviation": {"r²SCAN": 1.4, "LAK": 1.26, "HSE06": 1.49}, "least": {"r²SCAN": 0.89, "LAK": 0.89, "HSE06": 0.86}, "most": {"r²SCAN": 5.59, "LAK": 5.15, "HSE06": 5.9}, "mean_by_the_atom's_neighbours,_or_for_a_hydroxyl's_H_by_its_O's": {"In3 (10 values)": {"r²SCAN": 4.29, "LAK": 3.95, "HSE06": 4.54}, "In3Ga (6 values)": {"r²SCAN": 2.76, "LAK": 2.65, "HSE06": 2.84}, "In4 (4 values)": {"r²SCAN": 1.9, "LAK": 1.79, "HSE06": 2.01}}}, "the size of ⁶⁷Zn's C_Q at the most changed metal within 4 Å at charge +1, in MHz": {"values": 5, "mean": {"r²SCAN": 23.0, "LAK": 23.4, "HSE06": 23.5}, "standard_deviation": {"r²SCAN": 9.2, "LAK": 9.3, "HSE06": 9.2}, "least": {"r²SCAN": 13.0, "LAK": 13.3, "HSE06": 13.1}, "most": {"r²SCAN": 36.2, "LAK": 36.8, "HSE06": 36.4}}}